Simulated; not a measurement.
{"what": "Modifying a surface, as before an etch: added Cl, on a monolayer of MoS₂", "coverage": "4 Cl atoms in the cell, which is 2.9 per nm², or 1/4 for each (1×1) cell of the unreconstructed face", "series": "The coverage changes, through 2, 4, 8, 12 and 16 in the cell.", "method": "Plane-wave PAW DFT in our DFT code, with a smooth cutoff centred on 570 eV, a Γ-centred 3×3 mesh, a dipole correction, and Gaussian smearing of 0.02 eV, extrapolated to zero. Slabs and gases were relaxed in r²SCAN+rVV10. RPBE, rev-vdW-DF2 and HSE06 are single points on the r²SCAN+rVV10 structures and lattice, and of those only rev-vdW-DF2 has dispersion. The cell keeps the untreated lattice, so a modified layer can be strained. Energies have no zero-point, thermal or spin–orbit terms, and none is a barrier. Each slab's energy had a search for lower electronic states, spin-polarised ones included (a lighter one in HSE06). Each gas is the lowest of a few shapes, in each functional's own lowest spin, which needn't be the measured ground state.", "starting_surface": "Mo₁₆S₃₂, over 139.5 Å². The sheet has the bulk crystal's lattice, and its lowest plane of atoms is held.", "search": "Basin hopping with short anneals, on the learned potentials PET-MAD-XS and PET-MAD-S (1.6), which have no spin, tried 8,009 structures, with the added atoms on the surface, in its bonds and beneath it. The lowest structures at a neighbouring coverage (after a further search) and with other added elements were also tried here, first on a learned potential. The surface's own atoms could move, but none was added or lost. A structure didn't count if a molecule had come off, if two like added atoms had bonded, if one lay among the held atoms, or if it stood over 6 Å above the starting top. DFT calculated 16 of them and relaxed 11, with PET-MAD-S choosing the optimiser's steps. DFT ranked them without spin, apart from the few that had a search for lower states, and then tried 5 of the others again with spin. The lowest in this cell needn't be the real surface's form, nor one that it can reach.", "known_errors": "This surface's values haven't been checked against measurements. On elemental metals, r²SCAN+rVV10 overbound 14 measured adatoms by a mean 12% of their bonds (0.41 eV), and RPBE erred by 5%. Against nine measured enthalpies of reactions among main-group gases, the bare electronic energies were off by a mean 2% (0.16 eV) in r²SCAN+rVV10, 8% in RPBE, 5% in rev-vdW-DF2 and 2% in HSE06. Against four of tungsten's fluorides, which also lack spin–orbit coupling, r²SCAN+rVV10 overbound by a mean 7% (0.9 eV). Removal energies haven't been checked against measurements, and aren't etch rates. They can jump by several eV between coverages, with how well the hole heals. Of about 1,600 whose remaining atoms another calculation also reached, a fifth were over 10% lower with the rest in its lowest known form. RPBE's removal energies can be far below the others'. In one test each on Si, TiN and HfO₂, relaxing the slabs in RPBE at its own volume raised them by 1, 5 and 19% (up to 0.65 eV), which closed under a fifth of that difference. A second search, twice as hard and from another seed, ended over 0.05 eV a cell above or below the first in 3 of 78 plain overlayers, and in 33 of 76 rebuilt layers. Those 33 differed by a median 3% of the mean reaction energy (0.04 eV), and four by over 10%. On the same structures and one k-point, VASP differed from our DFT code by a mean 0.7% in both 173 reaction energies (0.01 eV) and 100 removal energies (0.03 eV). Lower structures can still have been missed. A rebuilt layer's shift of levels depends on the structure that its search ended in, which all the methods share. In 76 such layers a second search moved it by a mean 22% (0.24 eV) in r²SCAN+rVV10, and by up to 2 eV, with a change of sign. It moved 78 plain overlayers' shifts by a mean 4%, and seven of those by 0.05 to 0.5 eV.", "lowest_structure_in_r²SCAN+rVV10": "Back bonds broken in the cell: 6. Added atoms that lie beneath a neighbour: 0. Atoms other than H, N, O, S and halogens that lie over 1.2 Å from the starting places that they best match: 1 Mo (up to 4.2 Å; 1 lifted by over 1.5 Å, and at most 4.0). New bonds among the surface's own atoms: 1 S–S.", "reaction_energies_eV (negative is downhill)": [{"reaction": "1/2 Cl₂(g) → Cl(surface)", "mean_from_the_starting_surface": {"r²SCAN+rVV10": 0.44, "RPBE": 0.76, "rev-vdW-DF2": 0.53, "HSE06": 0.8}, "methods_on_its_sign": "they agree", "mean_from_2_to_4_in_the_cell": {"r²SCAN+rVV10": 0.41, "RPBE": 0.8, "rev-vdW-DF2": 0.67, "HSE06": 0.81}}, {"reaction": "Cl(g) → Cl(surface)", "mean_from_the_starting_surface": {"r²SCAN+rVV10": -0.87, "RPBE": -0.53, "rev-vdW-DF2": -0.88, "HSE06": -0.51}, "methods_on_its_sign": "they agree"}, {"reaction": "HCl(g) → Cl(surface) + 1/2 H₂(g)", "mean_from_the_starting_surface": {"r²SCAN+rVV10": 1.4, "RPBE": 1.67, "rev-vdW-DF2": 1.4, "HSE06": 1.78}, "methods_on_its_sign": "they agree"}], "taking_off_an_atom": {"about": "The energy to take one atom of the surface into the gas, alone or with ligands from within 5 Å. PET-MAD-S ranked up to 12 unlike atoms that have enough within that reach, mostly with only their own and the nearest others, and DFT relaxed what the easiest of those left behind. That had no further search, so each value is an upper bound on its reaction's energy in this cell. A lone atom was taken from a modified site. Bonds and moves are net changes, since a like atom can drop into the hole. Only these products were tried.", "from_this_surface": [{"leaves_as": "SCl₂(g)", "its_unpaired_electrons_in_r²SCAN+rVV10": 0, "energy_eV": {"r²SCAN+rVV10": 3.65, "RPBE": 2.42, "rev-vdW-DF2": 3.27, "HSE06": 3.04}, "methods_on_the_sign": "they agree", "bonds_cut": {"Mo–S": 1, "S–S": 1, "Mo–Cl": 2}, "net_bonds_gained_by_the_rest": {"Mo–S": 1, "Mo–Cl": 1}, "its_ligands": "It had none of its 2 ligands, and took 2 from other atoms.", "atoms_tried": 5, "largest_move_of_the_rest_Å": 1.79}], "from_the_starting_surface": [{"leaves_as": "S(g)", "its_unpaired_electrons_in_r²SCAN+rVV10": 2, "energy_eV": {"r²SCAN+rVV10": 6.11, "RPBE": 5.17, "rev-vdW-DF2": 6.06, "HSE06": 5.93}, "methods_on_the_sign": "they agree", "bonds_cut": {"Mo–S": 3}, "atoms_tried": 1, "largest_move_of_the_rest_Å": 0.07}]}, "the_modified_layer": {"about": "All in r²SCAN+rVV10, as means over each group. For the surface's own atoms, two numbers are the values before and after the modification. Bonds are judged by distance. A back bond joins two of the starting surface's atoms, other than H and terminal groups, and counts as broken once it's 25% longer or another atom has gone into it. ICOHP (more negative for a stronger covalent bond, and not a bond energy) and the bond order ICOBI come from our DFT code's own, still provisional projection, and compare only between bonds of the same elements. Bader's charges are left out where their basins are in doubt. Löwdin's depend on the projection, and show only trends.", "added_atoms": [{"atoms": "3 Cl, bonded to 1 Mo", "height_over_those_Å": 1.01, "Bader_charge_e": -0.46, "Löwdin_charge_e": -0.24, "Cl–Mo": {"length_Å": 2.275, "range_Å": [2.25, 2.32], "ICOHP_eV": -4.57, "ICOBI": 0.89}}, {"atoms": "1 Cl, bonded to 2 Mo", "height_over_those_Å": 1.67, "Bader_charge_e": -0.51, "Löwdin_charge_e": -0.17, "Cl–Mo": {"length_Å": 2.44, "ICOHP_eV": -2.87, "ICOBI": 0.47}}], "lowest_and_highest_added_atom_over_the_starting_top_Å": [0.08, 4.49], "mean_distance_to_the_nearest_like_added_atom_Å": {"Cl": 3.32}, "the_surface's_atoms": [{"atoms": "2 Mo, bonded to 1 Cl of the added atoms", "rise_Å": -0.03, "Bader_charge_e": [1.33, 1.41], "change_of_Löwdin_charge_e": 0.08, "size_of_the_Hirshfeld_moment_μB": [0, 0.24], "back_bonds_an_atom": {"before": 6.0, "kept": 5.0, "broken": 1.0}, "kept_back_bonds": {"to": "S", "length_Å": [2.403, 2.393], "ICOHP_eV": [-3.46, -3.61], "ICOBI": [0.652, 0.702]}}, {"atoms": "1 lifted Mo, bonded to 3 Cl of the added atoms", "rise_Å": 3.95, "Bader_charge_e": [1.33, 1.79], "change_of_Löwdin_charge_e": 0.47, "size_of_the_Hirshfeld_moment_μB": [0, 1.24], "back_bonds_an_atom": {"before": 6.0, "kept": 2.0, "broken": 4.0}, "kept_back_bonds": {"to": "S", "length_Å": [2.403, 2.389], "ICOHP_eV": [-3.46, -3.92], "ICOBI": [0.652, 0.82]}}], "broken_back_bonds_in_the_cell": 6, "the_cell's_net_and_summed_absolute_moments_μB": {"after": [4.0, 4.1]}}, "levels_eV": {"about": "The edges are the highest filled and lowest empty levels on the mesh, from the vacuum over the top face.", "edges": {"r²SCAN+rVV10": {"before": {"whole_slab": [-6.16, -4.4]}, "after": {"whole_slab": [-6.21, -5.9]}}, "HSE06": {"before": {"whole_slab": [-6.38, -4.23]}, "after": {"whole_slab": [-6.62, -5.99]}}}, "rise_of_the_vacuum_level_over_the_held_atoms'_potential": {"r²SCAN+rVV10": 0.42, "RPBE": 0.38, "rev-vdW-DF2": 0.31, "HSE06": 0.6}}, "other_structures": {"others_that_r²SCAN+rVV10_relaxed_to_within_0.01_to_0.2_eV_a_cell": 0, "some_with_other_sites_or_bonds (which needn't be the next lowest)": [{"r²SCAN+rVV10_energy_above_this_one_eV_a_cell": 0.23, "added_atoms": "4 Cl held only by a long bond, beyond our usual limit. Broken bonds of the surface's own: 0."}, {"r²SCAN+rVV10_energy_above_this_one_eV_a_cell": 0.3, "added_atoms": "2 Cl bonded to 1 Mo; 1 Cl bonded to 1 S; 1 Cl bonded to 2 Mo. Broken bonds of the surface's own: 6. New ones: 1."}]}, "structure": {"about": "Relaxed in r²SCAN+rVV10, in Cartesian Å, and without its 0 deepest atoms.", "cell": [[12.693, 0.0, 0.0], [-6.346, 10.992, 0.0], [0.0, 0.0, 23.0]], "added": ["Cl 4.04 10.71 9.61", "Cl 1.29 9.97 8.01", "Cl 4.60 7.97 7.94", "Cl 6.45 9.10 5.20"], "others": ["Mo 3.49 9.88 7.52", "S 10.99 0.78 6.88", "S 3.10 9.14 5.19", "S 1.57 6.40 5.13", "S -1.59 6.41 5.12", "S 4.76 0.92 5.12", "S 6.34 3.66 5.12", "S 3.17 3.66 5.12", "S -0.01 3.64 5.12", "S 9.53 3.63 5.11", "S -3.16 9.16 5.11", "S 7.94 6.40 5.11", "S -0.02 9.15 5.11", "S 1.58 0.90 5.09", "S 7.95 0.92 5.09", "S 4.77 6.41 5.08", "S 11.10 0.64 4.80", "Mo 3.14 7.34 3.57", "Mo 7.94 4.57 3.57", "Mo 1.58 4.58 3.57", "Mo -1.59 4.57 3.57", "Mo 6.34 1.83 3.56", "Mo -3.17 7.33 3.56", "Mo 3.18 1.83 3.56", "Mo -0.01 7.32 3.56", "Mo -1.59 10.08 3.56", "Mo 4.76 4.58 3.56", "Mo 1.58 10.05 3.56", "Mo -4.74 10.06 3.54", "Mo 6.37 7.33 3.53", "Mo 0.02 1.85 3.52", "Mo 9.50 1.85 3.51", "S 7.93 6.41 2.01", "S 7.93 0.92 2.01", "S 6.35 3.67 2.01", "S 4.76 6.41 2.01", "S 9.52 3.67 2.01", "S -1.59 6.41 2.01", "S 0.00 9.16 2.01", "S 3.17 9.16 2.01", "S 1.59 6.41 2.01", "S -3.17 9.16 2.01", "S 6.35 9.16 2.01", "S 3.17 3.67 2.01", "S 4.76 0.92 2.01", "S 11.10 0.92 2.01", "S 0.00 3.67 2.01", "S 1.59 0.92 2.00"]}, "run_times": ["r²SCAN+rVV10 relaxation of the starting surface in our DFT code, with other functionals' single points (48 atoms): 445 s on 16 vCPUs (AMD EPYC).", "r²SCAN+rVV10 relaxations of a gas in our DFT code, with other functionals' single points, 6 runs (1 to 3 atoms): 29 to 640 s each on 8 vCPUs (AMD EPYC).", "relaxations with the treatment undone, on the learned potential PET-MAD-S (1.6): 28 s on 16 vCPUs (AMD EPYC 9755).", "r²SCAN+rVV10 relaxations of the surfaces that products leave behind, in our DFT code, with other functionals' single points, 2 runs (47 to 49 atoms): 593 to 3,526 s each on 16 vCPUs (AMD EPYC).", "HSE06 single points in our DFT code, from r²SCAN+rVV10's states, 2 runs (47 to 49 atoms): 60 to 135 s each on one H100.", "basin hopping on the learned potentials PET-MAD-XS and PET-MAD-S (1.6), 3 runs (52 atoms): 545 to 693 s each on 16 vCPUs (AMD EPYC, Intel Xeon).", "r²SCAN+rVV10 relaxations of a coverage's candidates in our DFT code, with other functionals' single points, 2 runs (52 atoms): 2,784 to 8,710 s each on 16 vCPUs (AMD EPYC).", "relaxations with a learned potential, and not DFT, 2 runs (52 atoms): 2 s each on one shared H100."]}